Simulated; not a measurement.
{"series": "Single impacts of Ar on α-quartz SiO₂(0001) with 9.7 geminal silanols per nm², after adding 5.6 HF per nm², along the normal, aimed at point 1 of an evenly scattered sequence", "what_changes": "the impact's energy", "about": "These values are gathered from the members' own records, and the series may have further members that aren't given here. A pair of members is compared in the methods that have both. The methods disagree on it if two put it in opposite orders, each by more than any stated margin, and it's otherwise too close to tell if one is within that margin. Signs are counted likewise. A percentage is null where the mean size is within the margin. Agreement between methods doesn't show that they're right.", "quantities": [{"quantity": "the projectile's greatest depth beneath the host's highest atom, in Å", "methods_and_checks": ["Each value is from one trajectory of a neutral atom into a slab at rest, by Born–Oppenheimer dynamics in VASP in the functional that is named. It hasn't been checked against measurements."], "members": [{"member": "25 eV", "note": "Its own record lists a doubt.", "r²SCAN": 1.03}, {"member": "50 eV", "note": "Its own record lists a doubt.", "r²SCAN": 2.57}]}, {"quantity": "the greatest kinetic energy of any of the slab's atoms, in eV", "methods_and_checks": ["Each value is from one trajectory of a neutral atom into a slab at rest, by Born–Oppenheimer dynamics in VASP in the functional that is named. It hasn't been checked against measurements."], "members": [{"member": "25 eV", "note": "Its own record lists a doubt.", "r²SCAN": 15.01}, {"member": "50 eV", "note": "Its own record lists a doubt.", "r²SCAN": 30.94}]}, {"quantity": "the potential energy at the step with the greatest force on the projectile, in eV", "methods_and_checks": ["Single points in VASP on structures from one r²SCAN trajectory for each member, counted from the slab at rest and the projectile far away. All the methods share those structures, and what an impact leaves is partly chance, so their agreement doesn't make a jump between members a trend. No such energy has been checked against a measurement."], "members": [{"member": "25 eV", "note": "Its own record lists a doubt.", "r²SCAN": 9.15, "r²SCAN+rVV10": 9.03, "PBEsol": 8.74, "RPBE": 9.53}, {"member": "50 eV", "note": "Its own record lists a doubt.", "r²SCAN": 17.69, "r²SCAN+rVV10": 17.53, "PBEsol": 16.83, "RPBE": 17.99}], "agreement": {"margin": 0.2, "all methods": {"on_each_member's_sign": {"agree": 2, "disagree": 0}, "on_each_pair's_order": {"agree": 1, "disagree": 0}}, "r²SCAN+rVV10 against r²SCAN": {"on_each_member's_sign": {"agree": 2, "disagree": 0}, "on_each_pair's_order": {"agree": 1, "disagree": 0}, "mean_difference": -0.14, "mean_absolute_difference_as_percent_of_the_mean_size": 1.0, "mean_absolute_difference_in_changes_between_members_as_percent_of_their_mean_size": 0.5}, "PBEsol against r²SCAN": {"on_each_member's_sign": {"agree": 2, "disagree": 0}, "on_each_pair's_order": {"agree": 1, "disagree": 0}, "mean_difference": -0.635, "mean_absolute_difference_as_percent_of_the_mean_size": 4.7, "mean_absolute_difference_in_changes_between_members_as_percent_of_their_mean_size": 5.3}, "RPBE against r²SCAN": {"on_each_member's_sign": {"agree": 2, "disagree": 0}, "on_each_pair's_order": {"agree": 1, "disagree": 0}, "mean_difference": 0.34, "mean_absolute_difference_as_percent_of_the_mean_size": 2.5, "mean_absolute_difference_in_changes_between_members_as_percent_of_their_mean_size": 0.9}}}, {"quantity": "the lasting energy of the relaxed slab and of all that left it, in eV", "methods_and_checks": ["Single points in VASP on structures from one r²SCAN trajectory for each member, counted from the slab at rest and the projectile far away. All the methods share those structures, and what an impact leaves is partly chance, so their agreement doesn't make a jump between members a trend. No such energy has been checked against a measurement. The periodic cells are small, which can change what leaves and the damage. Such cells were tested against much larger ones with Ar, on a learned potential. Where either cell lost an atom off its top, both lost as many in about 70%. The counts of broken bonds differed by 28% of their mean. Bonds are judged by distance."], "members": [{"member": "25 eV", "note": "Its own record lists a doubt.", "r²SCAN": 4.86, "r²SCAN+rVV10": 4.87, "PBEsol": 4.22, "RPBE": 4.67}, {"member": "50 eV", "note": "Its own record lists a doubt.", "r²SCAN": 10.99, "r²SCAN+rVV10": 11.02, "PBEsol": 9.82, "RPBE": 10.03}], "agreement": {"margin": 0.3, "all methods": {"on_each_member's_sign": {"agree": 2, "disagree": 0}, "on_each_pair's_order": {"agree": 1, "disagree": 0}}, "r²SCAN+rVV10 against r²SCAN": {"on_each_member's_sign": {"agree": 2, "disagree": 0}, "on_each_pair's_order": {"agree": 1, "disagree": 0}, "mean_difference": 0.02, "mean_absolute_difference_as_percent_of_the_mean_size": 0.3, "mean_absolute_difference_in_changes_between_members_as_percent_of_their_mean_size": 0.3}, "PBEsol against r²SCAN": {"on_each_member's_sign": {"agree": 2, "disagree": 0}, "on_each_pair's_order": {"agree": 1, "disagree": 0}, "mean_difference": -0.905, "mean_absolute_difference_as_percent_of_the_mean_size": 11.4, "mean_absolute_difference_in_changes_between_members_as_percent_of_their_mean_size": 8.6}, "RPBE against r²SCAN": {"on_each_member's_sign": {"agree": 2, "disagree": 0}, "on_each_pair's_order": {"agree": 1, "disagree": 0}, "mean_difference": -0.575, "mean_absolute_difference_as_percent_of_the_mean_size": 7.3, "mean_absolute_difference_in_changes_between_members_as_percent_of_their_mean_size": 12.6}}}]}